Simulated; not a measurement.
{"formula": "WTeBr9", "space_group": "P2_1/m", "property": "band gap", "method": {"name": "HSE06, without phonons or spin–orbit coupling", "program": "dft", "known_error": "In our one test on a magnet of a 4d or 5d metal HSE06's gap was about 2 eV wider than the measured one, and in 44 magnetic insulators of 3d metals it missed by 0.7 eV on average."}, "notes": ["Whether the gap is direct is judged in the zone of the magnetic cell, which is twice as large as the crystal's primitive cell and folds its bands.", "Spin–orbit coupling, which is left out, may change this gap.", "An atomic sphere holds only a third to three quarters of a 4d or 5d ion's spin.", "The remaining notes are on the crystal's structure and ground state.", "The magnetic orders were compared without spin–orbit coupling, which is strong on W, and can change which is lowest.", "r²SCAN+U+rVV10 can choose the wrong magnetic order, or give one to a crystal that really has none."], "caution": "The crystal's structure or ground state is in some doubt; see the notes after the results.", "structure": {"cell": {"a": 6.565, "b": 11.269, "c": 9.857, "beta": 103.03}, "sites": [["W", "2e", 0.1403, 0.25, 0.1404], ["Te", "2e", 0.2621, 0.25, 0.542], ["Br", "2e", 0.502, 0.25, 0.3158], ["Br", "2e", 0.7805, 0.25, 0.0011], ["Br", "2e", 0.9627, 0.25, 0.6641], ["Br", "4f", 0.0326, 0.0956, 0.3055], ["Br", "4f", 0.2566, 0.0918, 0.01], ["Br", "4f", 0.4657, 0.0823, 0.6782]], "relaxed_in": "r²SCAN+U+rVV10 (U = 3 eV on W)", "starting_structure": "a calculated one from the Materials Project"}, "values": {"band_gap_eV": 1.06, "gap_type": "indirect", "least_direct_gap_eV": 1.11, "band_gap_with_spin_orbit_eV": null, "sizes_of_the_largest_moments_within_atomic_spheres_μB": {"W": 0.64}}, "ground_state": {"method": "r²SCAN+U+rVV10", "program": "dft", "energy_above_hull_meV_per_atom": 13, "band_gap_eV": 0.94, "band_gap_with_spin_orbit_eV": 0.92, "magnetic_order": "antiferromagnetic"}, "notes_on_the_results": {"notes": ["HSE06 with spin–orbit coupling isn't set up here for magnets. The change that the coupling makes in r²SCAN+U+rVV10 would leave a gap of 1.04 eV, but what it does to this partly filled shell there needn't hold in HSE06.", "The remaining notes are on the crystal's structure and ground state.", "The gap in r²SCAN+U+rVV10 may be too narrow, but a U on Mo or W can also open a gap in a crystal that is really a metal."]}, "run_times": {"this_property": ["HSE06 single point with band energies, 2 runs (44 atoms, 4 k-points, bands at 8 k-points, spin-polarised): 99 s to 2.0 min each on 32 vCPUs (AMD EPYC).", "PBEsol+U single point, 2 runs (44 atoms, 4 k-points, spin-polarised): 27 to 29 s each on 4 vCPUs (AMD EPYC).", "PBEsol+U search for the lowest filling of the orbitals (44 atoms, 4 k-points, spin-polarised, light settings): 2.6 min on 16 vCPUs (AMD EPYC).", "Together these used 2.7 vCPU-hours."]}}